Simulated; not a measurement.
{"formula": "MgAu3", "space_group": "Cmcm", "property": "relaxed structure and formation energy", "method": {"name": "r²SCAN", "program": "dft", "known_error": "On alloys and other crystals with few anions or none in our tests, it missed measured formation enthalpies by 0.05 eV per atom and volumes by 1.5% on average. Its competing phases and elements may have used any of our builds. Put on one zero, their energies agreed within 0.13 meV per atom in nine of ten, but about one magnetic run in fifty ended in another state."}, "notes": ["A learned potential took the relaxation's first steps, and DFT finished it. No distortion of lower symmetry was looked for, except any that an order of spins or orbitals brings, so the crystal may be unstable against one.", "The values with spin–orbit coupling rest on a further run, with no atom moved. All the others leave it out.", "The hull is built from a list of measured and predicted phases of these elements, in the same method. Most of those were relaxed by a learned potential and then loosely by DFT, which in a few left the potential's cell as it was.", "In our tests the cohesive energies of 22 transition metals missed by 0.4 eV per atom on average, and a compound carries its elements' errors in proportion.", "The states at the Fermi level are averaged over about 0.1 eV.", "A label such as Mg1 counts that element's sites, in the structure's order.", "The formation energy is relative to hcp Mg and fcc Au."], "values": {"formation_energy_eV_per_atom": -0.408, "energy_above_hull_meV_per_atom": 0, "cohesive_energy_eV_per_atom": 3.4, "band_gap_eV": 0.0, "states_at_fermi_level_per_eV_per_atom": 0.24, "unenhanced_sommerfeld_coefficient_mJ_per_K2_per_mol_of_atoms": 0.58, "density_g_per_cm3": 14.8, "volume_Å3_per_atom": 17.25, "magnetic_order": "none", "formation_energy_with_spin_orbit_eV_per_atom": -0.417, "band_gap_with_spin_orbit_eV": 0.0, "states_at_fermi_level_with_spin_orbit_per_eV_per_atom": 0.25, "dimensions_of_bonding": 3, "is_polar": false, "nearest_neighbours_Å": {"Au–Au": 2.85, "Mg–Au": 2.86}, "neighbours": {"Mg1, Mg2 and Mg3": "12 Au at 2.86 to 2.93 Å", "Au1, Au2, Au3, Au4, Au5 and Au6": "8 Au at 2.85 to 2.95 Å and 4 Mg at 2.87 to 2.93 Å", "Au7": "4 Mg (1 at 2.86, 1 at 2.88 and 2 at 2.89 Å) and 8 Au at 2.89 to 2.95 Å [anticuboctahedron]"}, "lowest_mixture_of_other_formulas": [{"formula": "Mg13Au41", "space_group": "P6_3/mcm", "share_of_atoms": 0.711, "formation_energy_eV_per_atom": -0.395}, {"formula": "Mg3Au8", "space_group": "C2/m", "share_of_atoms": 0.289, "formation_energy_eV_per_atom": -0.424, "structure_is_from": "Alexandria"}], "energy_above_that_mixture_meV_per_atom": -5}, "measured": ["Measured at an unlisted temperature: a = 5.750 Å, b = 19.950 Å and c = 9.440 Å (Naturwissenschaften 52, 301, 1965; COD 1510506). The relaxed volume is 1.9% larger. In the measured cell, the relaxed fractional coordinates put every atom within 0.12 Å of its measured place.", "Measured: volume 16.92 Å³/atom (diffraction)."], "structure": {"cell": {"a": 5.793, "b": 20.076, "c": 9.493}, "sites": [["Mg", "4c", 0, 0.0404, 0.25], ["Mg", "4c", 0, 0.7934, 0.25], ["Mg", "8f", 0, 0.3762, 0.0011], ["Au", "4c", 0, 0.2917, 0.25], ["Au", "4c", 0, 0.5442, 0.25], ["Au", "8d", 0.25, 0.25, 0], ["Au", "8e", 0.2482, 0, 0], ["Au", "8f", 0, 0.1259, 0.0016], ["Au", "8g", 0.2524, 0.1667, 0.25], ["Au", "8g", 0.25, 0.4163, 0.25]], "relaxed_in": "r²SCAN", "before_relaxation": {"source": "a measured one from the Crystallography Open Database", "space_group": "Cmcm", "cell": {"a": 5.75, "b": 19.95, "c": 9.44}, "sites": [["Mg", "4c", 0, 0.04, 0.25], ["Mg", "4c", 0, 0.79, 0.25], ["Mg", "8f", 0, 0.38, 0], ["Au", "4c", 0, 0.29, 0.25], ["Au", "4c", 0, 0.54, 0.25], ["Au", "8d", 0.25, 0.25, 0], ["Au", "8e", 0.25, 0, 0], ["Au", "8f", 0, 0.12, 0], ["Au", "8g", 0.25, 0.17, 0.25], ["Au", "8g", 0.25, 0.42, 0.25]]}}, "notes_on_the_results": {"notes": ["The relaxed crystal is itself among the listed phases, one from the Materials Project, and the Materials Project or the COD lists a sample in its space group.", "No lower state came from starting with parallel spins."]}, "run_times": {"relaxation_and_ground_state": ["The learned potential PET-MAD, first guess at the structure, which DFT may not use (32 atoms): 12 s on 4 vCPUs (AMD EPYC).", "r²SCAN single point, 5 runs (32 atoms): from 12 s (60 k-points, light settings) to 30 s (162 k-points) on 16 vCPUs (AMD EPYC), summing to 1.8 min.", "r²SCAN relaxation, 2 runs (32 atoms): 46 s (80 k-points, 6 steps) and 63 s (162 k-points, 5 steps) on 16 vCPUs (AMD EPYC).", "r²SCAN single point with band energies (32 atoms, 120 k-points, bands at 83 k-points): 65 s on 16 vCPUs (AMD EPYC).", "r²SCAN single point with density of states (32 atoms, 45 k-points, 360-point k-mesh for the density of states): 38 s on 16 vCPUs (AMD EPYC).", "r²SCAN+SOC single point with density of states (32 atoms, 45 k-points, 360-point k-mesh for the density of states): 2.1 min on 16 vCPUs (AMD EPYC).", "Together these used 2.0 vCPU-hours."]}}